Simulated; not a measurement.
{"formula": "Na2AgYF6", "space_group": "P2_1/c", "property": "refractive index and optical absorption", "method": {"name": "r²SCAN by independent particles, moved to HSE06's gap, without excitons, local fields, phonons or spin–orbit coupling", "program": "dft", "known_error": "In our tests on 54 crystals with direct gaps over 1.2 eV, it missed the refractive index measured below the gap by 3% on average, while Abbe numbers were about a quarter too high, and absorption near the edge was often only half the measured."}, "notes": ["The onsets rest on HSE06's gap, which is too narrow in such halides, and leave out excitons, which lower a real edge and so take back part of that error. In our tests on five, that gap lay from 1.5 eV under the measured edge of absorption to 0.3 above it.", "The remaining notes are on the crystal's structure and ground state.", "r²SCAN puts Cu's and Ag's filled d levels too high, so such a compound's gap is typically 1 to 2 eV too narrow, and can close."], "values": {"refractive_index_at_long_wavelengths": 1.46, "electronic_permittivity": 2.12, "refractive_index_at_589_nm": 1.47, "refractive_index_at_589_nm_by_polarisation": {"along b": 1.46, "nearly perpendicular to the ab plane": 1.46, "at 3° from a": 1.47}, "birefringence_at_long_wavelengths": 0.011, "birefringence_at_589_nm": 0.012, "abbe_number": 71, "onset_of_direct_absorption_at_1_per_μm_eV": 5.81, "onset_above_band_gap_eV": 1.01, "onset_of_direct_absorption_at_10_per_μm_eV": 7.97, "direct_absorption_at_589_nm_per_μm": 0, "efficiency_of_an_ideal_solar_cell_0.5_μm_thick_by_direct_absorption_percent": 0.0}, "structure": {"cell": {"a": 5.833, "b": 5.95, "c": 10.374, "beta": 123.08}, "sites": [["Na", "4e", 0.21, 0.0302, 0.7148], ["Ag", "2a", 0, 0, 0], ["Y", "2d", 0.5, 0, 0.5], ["F", "4e", 0.1492, 0.1697, 0.475], ["F", "4e", 0.2013, 0.7345, 0.3706], ["F", "4e", 0.4413, 0.1436, 0.2918]], "relaxed_in": "r²SCAN", "starting_structure": "a calculated one from the Alexandria database"}, "ground_state": {"method": "r²SCAN", "program": "dft", "energy_above_hull_meV_per_atom": 87, "magnetic_order": "none"}, "notes_on_the_results": {"notes": ["Every transition is moved up by 1.49 eV, which makes the least direct gap 4.97 eV, as in HSE06. The band gap in HSE06 is 4.80 eV, and without phonons nothing is absorbed between the two.", "The transition across r²SCAN's least direct gap, at Γ, is forbidden or nearly so: its Kane energy 2|p|²/m is under 0.01 eV. The first transition at that point whose mean Kane energy is 1 eV or more lies 2.59 eV higher.", "Direct absorption that is under 1 per μm, but can still matter in a thick piece, begins at the least direct gap of 4.97 eV.", "Some polarisation reaches 1 per μm at 5.60 eV, and at 6.12 eV all of them do, a spread of 0.52 eV. The first polarisation lies at 22° from c and the last along b, 90° apart.", "Up to 12 eV, the mean ε₂, smoothed by 0.1 eV, has peaks of 1.6 at 9.2 eV and 2.6 at 11.3 eV."]}, "run_times": {"this_property": ["HSE06 single point with band energies (20 atoms, 24 k-points, bands at 5 k-points): 34 s on 16 vCPUs (Intel Xeon).", "r²SCAN single point with independent-particle optics (20 atoms, 60 k-points, 164 bands, k·p interpolation between the k-points): 62 s on 4 vCPUs (AMD EPYC).", "r²SCAN single point with independent-particle optics (20 atoms, 60 k-points, 1 k-point for the optics, 43 empty bands): 43 s on 4 vCPUs (Intel Xeon).", "Together these used 16 vCPU-minutes."]}}